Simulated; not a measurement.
{"series": "CH2C(C)OH* → CHC(C)OH* + H*, on the clean faces of conductors", "what_changes": "the face", "about": "These values are gathered from the members' own records, and the series may have further members that aren't given here. A pair of members is compared in the methods that have both. The methods disagree on it if two put it in opposite orders, each by more than any stated margin, and it's otherwise too close to tell if one is within that margin. Signs are counted likewise. A percentage is null where the mean size is within the margin. Agreement between methods doesn't show that they're right.", "quantities": [{"quantity": "the reaction's energy, in eV", "methods_and_checks": ["Plane-wave PAW DFT. rev-vdW-DF2 made the structures and vibrations, from starts that learned potentials proposed, and r²SCAN+rVV10, optB88-vdW and RPBE are single points on those structures. optB88-vdW is close kin to rev-vdW-DF2, so their agreement shows little, and RPBE has no dispersion, so it binds large fragments too weakly. A star marks what is adsorbed. Each fragment is alone in its cell on a clean face, where a film that grows is crowded and rough. Energies are electronic, with no zero-point energy unless they say so. Against 9 binding energies of H, O and small molecules on Ru, Rh and Ir, derived from measurements, the mean absolute error was 0.33 eV (29% of the mean size) in rev-vdW-DF2, 0.49 (43%) in r²SCAN+rVV10, 0.33 (29%) in optB88-vdW and 0.29 (25%) in RPBE. In rev-vdW-DF2, all of them were too strong. RPBE's error is mostly that of NH₃ and two alkanes, which it binds too weakly or not at all. In rev-vdW-DF2, 7 differences between them of over 0.2 eV (0.61 on average) were 25% off, and 100% had the right sign. So rev-vdW-DF2 missed our pass mark (0.2 eV and 25%, with differences under 50% off and 85% right in sign). Trends between faces are barely tested. No measured case had a halogen, a precursor or a large ligand, or was on Mo or a compound."], "members": [{"member": "Cu(111)", "rev-vdW-DF2": 0.7, "r²SCAN+rVV10": 0.39, "optB88-vdW": 0.83, "RPBE": 1.06}, {"member": "Ir(100)", "rev-vdW-DF2": -0.28, "r²SCAN+rVV10": -0.36, "optB88-vdW": -0.26, "RPBE": -0.2}, {"member": "Ir(211)", "rev-vdW-DF2": -0.85, "r²SCAN+rVV10": -0.91, "optB88-vdW": -0.84, "RPBE": -0.88}, {"member": "Rh(211)", "rev-vdW-DF2": -0.42, "r²SCAN+rVV10": -0.51, "optB88-vdW": -0.34, "RPBE": -0.4}], "agreement": {"margin": 0.05, "all methods but RPBE": {"on_each_member's_sign": {"agree": 4, "disagree": 0}, "on_each_pair's_order": {"agree": 6, "disagree": 0}}, "all methods": {"on_each_member's_sign": {"agree": 4, "disagree": 0}, "on_each_pair's_order": {"agree": 6, "disagree": 0}}, "r²SCAN+rVV10 against rev-vdW-DF2": {"on_each_member's_sign": {"agree": 4, "disagree": 0}, "on_each_pair's_order": {"agree": 6, "disagree": 0}, "mean_difference": -0.135, "mean_absolute_difference_as_percent_of_the_mean_size": 24.0, "mean_absolute_difference_in_changes_between_members_as_percent_of_their_mean_size": 15.9}, "optB88-vdW against rev-vdW-DF2": {"on_each_member's_sign": {"agree": 4, "disagree": 0}, "on_each_pair's_order": {"agree": 6, "disagree": 0}, "mean_difference": 0.06, "mean_absolute_difference_as_percent_of_the_mean_size": 10.7, "mean_absolute_difference_in_changes_between_members_as_percent_of_their_mean_size": 8.8}, "RPBE against rev-vdW-DF2": {"on_each_member's_sign": {"agree": 4, "disagree": 0}, "on_each_pair's_order": {"agree": 6, "disagree": 0}, "mean_difference": 0.108, "mean_absolute_difference_as_percent_of_the_mean_size": 21.8, "mean_absolute_difference_in_changes_between_members_as_percent_of_their_mean_size": 25.7}}}, {"quantity": "the barrier, as the rise from the reactants to the highest of them, the top and the products, in eV", "methods_and_checks": ["Plane-wave PAW DFT. rev-vdW-DF2 made the structures and vibrations, from starts that learned potentials proposed, and r²SCAN+rVV10, optB88-vdW and RPBE are single points on those structures. optB88-vdW is close kin to rev-vdW-DF2, so their agreement shows little, and RPBE has no dispersion, so it binds large fragments too weakly. A star marks what is adsorbed. Each fragment is alone in its cell on a clean face, where a film that grows is crowded and rough. Energies are electronic, with no zero-point energy unless they say so. Against 15 barriers of small molecules on Ru, Rh, Ir and NiAl, derived from measurements (three are those of functionals that match molecular beams, one of them RPBE), the mean absolute error was 0.41 eV (46% of the mean size) in rev-vdW-DF2, 0.50 (55%) in r²SCAN+rVV10, 0.35 (39%) in optB88-vdW and 0.16 (18%) in RPBE. On average rev-vdW-DF2 put the 7 from the gas 0.56 eV (77%) too low, the 5 splittings on the surface 0.29 eV (31%) too low and the 3 recombinations 0.28 eV (22%) too high. In rev-vdW-DF2, 29 differences between them of over 0.2 eV (0.87 on average) were 58% off, and 86% had the right sign. So rev-vdW-DF2 missed our pass mark (0.2 eV and 25%, with differences under 50% off and 85% right in sign). RPBE met it. Trends between faces are barely tested. No measured case had a halogen, a precursor or a large ligand, or was on Mo or a silicide."], "members": [{"member": "Cu(111)", "rev-vdW-DF2": 1.39, "r²SCAN+rVV10": 1.2, "optB88-vdW": 1.53, "RPBE": 1.75}, {"member": "Ir(100)", "rev-vdW-DF2": 0.52, "r²SCAN+rVV10": 0.49, "optB88-vdW": 0.56, "RPBE": 0.61}, {"member": "Ir(211)", "rev-vdW-DF2": 0.05, "r²SCAN+rVV10": 0.04, "optB88-vdW": 0.07, "RPBE": 0.03}, {"member": "Rh(211)", "rev-vdW-DF2": 0.27, "r²SCAN+rVV10": 0.23, "optB88-vdW": 0.36, "RPBE": 0.3}], "agreement": {"margin": 0.05, "all methods but RPBE": {"on_each_member's_sign": {"agree": 3, "disagree": 0, "too_close_to_tell": 1}, "on_each_pair's_order": {"agree": 6, "disagree": 0}}, "all methods": {"on_each_member's_sign": {"agree": 3, "disagree": 0, "too_close_to_tell": 1}, "on_each_pair's_order": {"agree": 6, "disagree": 0}}, "r²SCAN+rVV10 against rev-vdW-DF2": {"on_each_member's_sign": {"agree": 3, "disagree": 0, "too_close_to_tell": 1}, "on_each_pair's_order": {"agree": 6, "disagree": 0}, "mean_difference": -0.0675, "mean_absolute_difference_as_percent_of_the_mean_size": 12.1, "mean_absolute_difference_in_changes_between_members_as_percent_of_their_mean_size": 12.9}, "optB88-vdW against rev-vdW-DF2": {"on_each_member's_sign": {"agree": 3, "disagree": 0, "too_close_to_tell": 1}, "on_each_pair's_order": {"agree": 6, "disagree": 0}, "mean_difference": 0.0725, "mean_absolute_difference_as_percent_of_the_mean_size": 13.0, "mean_absolute_difference_in_changes_between_members_as_percent_of_their_mean_size": 9.6}, "RPBE against rev-vdW-DF2": {"on_each_member's_sign": {"agree": 3, "disagree": 0, "too_close_to_tell": 1}, "on_each_pair's_order": {"agree": 6, "disagree": 0}, "mean_difference": 0.115, "mean_absolute_difference_as_percent_of_the_mean_size": 22.4, "mean_absolute_difference_in_changes_between_members_as_percent_of_their_mean_size": 28.1}}}]}